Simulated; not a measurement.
{"formula": "Ag6Zn4Al", "space_group": "Cmcm", "property": "electric field gradients and quadrupole couplings", "method": {"name": "r²SCAN", "program": "dft", "known_error": "In our tests on 74 crystals, 83 quadrupole couplings of various elements lay typically 10% from the measured ones, and within 25% four times in five, though small ones can be far off."}, "notes": ["The gradients are for atoms at rest. Vzz is the tensor's principal value of largest size. A coupling is the size of eQVzz/h, for the isotope's tabulated quadrupole moment Q (Stone, IAEA, INDC(NDS)-0833, 2021). A site's number counts its element's sites in the structure's order."], "caution": "Some of these results are doubtful; see the notes after them.", "structure": {"cell": {"a": 4.237, "b": 8.149, "c": 20.512}, "sites": [["Ag", "4a", 0, 0, 0], ["Ag", "4c", 0, -0.0795, 0.25], ["Ag", "8f", 0, 0.3729, 0.5917], ["Ag", "8f", 0, 0.2522, 0.1791], ["Zn", "8f", 0, -0.0602, 0.1247], ["Zn", "8f", 0, 0.313, 0.0445], ["Al", "4c", 0, 0.5978, 0.25]], "relaxed_in": "r²SCAN", "starting_structure": "a calculated one from the Alexandria database"}, "values": {"sites": {"Ag1": {"Vzz_1e21_V_per_m2": 0.8, "asymmetry": 0.88}, "Ag2": {"Vzz_1e21_V_per_m2": null}, "Ag3": {"Vzz_1e21_V_per_m2": 3.63, "asymmetry": 0.14}, "Ag4": {"Vzz_1e21_V_per_m2": 2.3, "asymmetry": 0.53}, "Zn1": {"Vzz_1e21_V_per_m2": -1.52, "asymmetry": 0.58, "isotope": "67Zn", "quadrupole_coupling_size_MHz": 4.48, "highest_NQR_line_MHz": 1.27}, "Zn2": {"Vzz_1e21_V_per_m2": 1.01, "asymmetry": 0.56, "isotope": "67Zn", "quadrupole_coupling_size_MHz": 2.98, "highest_NQR_line_MHz": 0.848}, "Al": {"Vzz_1e21_V_per_m2": 3.11, "asymmetry": 0.19, "Vzz_axis": "along c", "isotope": "27Al", "quadrupole_coupling_size_MHz": 11.0, "highest_NQR_line_MHz": 3.28}}}, "ground_state": {"method": "r²SCAN", "program": "dft", "energy_above_hull_meV_per_atom": 66, "magnetic_order": "none"}, "notes_on_the_results": {"notes": ["In 10²¹ V/m², Vzz comes out as +0.63 (asymmetry 0.73) at Ag2. That isn't given as a value, since it changes much with the k-points.", "By Löwdin's projections, Al's p orbital along the axis of Vzz holds 0.91 electrons, and the two across it 1.00 each on average. These counts move charge from anions to cations, so they compare only between sites with like neighbours, and to about 0.03 electron. In our tests an imbalance of under 0.2 electron followed the gradient poorly.", "At Ag1, Ag3, Ag4, Zn1 and Zn2, a coarser mesh of k-points may change the gradient by up to a quarter, or by 0.04 × 10²¹ V/m² where it is small.", "Where the asymmetry is near 1, Vzz's sign and axis say little.", "The remaining notes are on the crystal's structure and ground state.", "The crystal's relaxation moved far from the starting structure."]}, "run_times": {"this_property": ["r²SCAN single point with electric field gradients, 2 runs (22 atoms): 42 s (540 k-points) and 51 s (288 k-points) on 16 vCPUs (Intel Xeon).", "r²SCAN single point (22 atoms, 288 k-points): 78 s on 16 vCPUs (Intel Xeon).", "Together these used 46 vCPU-minutes."]}}